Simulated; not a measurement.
{"formula": "Ag2Sc2US6", "space_group": "C2/m", "property": "orbital make-up of the electronic states", "method": {"name": "r²SCAN, with Löwdin's projections of the states", "program": "our DFT code", "known_error": "In our tests on 61 crystals, our DFT code and VASP agreed within 0.05 eV on a centre and 1 point on a share nine times in ten, but another choice of orbitals often changes a share by 10 to 60% of itself, and typically moves a centre by 0.1 eV, or by 0.3 for an early metal's d and 0.7 for a metal's p."}, "notes": ["Our DFT code projects the states on free atoms' orbitals, made orthogonal by Löwdin's method, and our own script averages over energy, so counts and shares are approximate.", "A shell's centre is the mean energy of the middle 80% of its filled states, over all its element's atoms, and its marks are the means around their 10% and 90% points. Its count includes its share of the bonds, so a formally empty shell has one too.", "In reality the 5f states of U are much changed by spin–orbit coupling and by correlation, which are left out, so their figures are only a rough guide.", "The shares of the highest filled and the lowest empty state are means over any states that are degenerate with them. Those within 0.3 eV can differ, since a flatter band nearby can outweigh that state.", "The rest of the states lies in shells that aren't named, such as most elements' outer s, or in no orbital, as between the atoms. Most metals' empty p shells aren't projected on, so their neighbours' counts and shares take in part of that weight.", "The d shells of Sc and U are wide enough to take in part of the neighbours' states, so their weight in the filled states can be too high.", "The remaining notes are on the crystal's structure and ground state.", "A partly filled 5f shell has several states in r²SCAN, and a calculation can end in one that is up to 0.1 eV per atom above the lowest, with another gap and another ranking of the magnetic orders. An order of the 5f electrons can distort a crystal far more here than it really does: in our tests it strained a cubic one by 3.5%.", "The ground state's moments on uranium are the spins alone, without the orbital moments that spin–orbit coupling brings. The real moments on uranium, and their order, may be quite different, or they may vanish.", "r²SCAN puts the filled 5f levels of uranium too high and the empty ones too low, so the real gap may be much wider than r²SCAN's.", "r²SCAN can choose the wrong magnetic order, or give one to a crystal that really has none."], "values": {"filled_shells": {"Ag 4d": {"electrons_per_atom": 9.8, "centre_eV": -3.99, "lower_mark_eV": -5.1, "upper_mark_eV": -2.1}, "Sc 3d": {"electrons_per_atom": 1.6, "centre_eV": null, "lower_mark_eV": null, "upper_mark_eV": -1.8}, "U 6d": {"electrons_per_atom": 2.4, "centre_eV": null, "lower_mark_eV": null, "upper_mark_eV": -2.4}, "U 5f": {"electrons_per_atom": 2.9, "centre_eV": -0.69, "lower_mark_eV": -2.6, "upper_mark_eV": 0.0}, "S 3p": {"electrons_per_atom": 4.7, "centre_eV": -3.12, "lower_mark_eV": -5.0, "upper_mark_eV": -1.6}}, "shares_within_0.3_eV_of_the_valence_band_top_percent": {"U 5f": 88, "S 3p": 8, "Sc 3d": 3, "the rest": 1}, "shares_within_0.3_eV_of_the_conduction_band_bottom_percent": {"U 5f": 64, "Sc 3d": 22, "S 3p": 8, "U 6d": 1, "Ag 4d": 1, "the rest": 5}, "shares_of_the_highest_filled_state_percent": {"U 5f": 85, "S 3p": 11, "Sc 3d": 2, "Ag 4d": 1, "the rest": 1}, "shares_of_the_lowest_empty_state_percent": {"U 5f": 64, "Sc 3d": 24, "S 3p": 7, "the rest": 5}}, "structure": {"cell": {"a": 6.728, "b": 11.523, "c": 6.537, "beta": 86.09}, "sites": [["Ag", "4i", -0.225, 0, 0.0499], ["Sc", "4h", 0, 0.3301, 0.5], ["U", "2c", 0, 0, 0.5], ["S", "4i", 0.3651, 0, 0.2875], ["S", "8j", 0.1608, 0.1718, 0.7171]], "relaxed_in": "r²SCAN", "starting_structure": "a calculated one from the Alexandria database"}, "ground_state": {"method": "r²SCAN", "program": "our DFT code", "energy_above_hull_meV_per_atom": 21, "magnetic_order": "antiferromagnetic"}, "notes_on_the_results": {"notes": ["Part of Sc 3d lies far down, among the s bands, which pull its lower mark down to −9.6 eV, and can pull its centre too, which comes out at −3.45 eV, so neither is given as a value.", "Part of U 6d lies far down, among the s bands, which pull its lower mark down to −13.0 eV, and can pull its centre too, which comes out at −5.27 eV, so neither is given as a value.", "Energies are from the valence-band top, and states are counted down to −12 eV, or −17 for Sc 3d, U 6d and S 3p. A shell may have gaps between its marks, so its centre is a mean and needn't be a level. Weight in a distant band can pull a mark far out, and the centre too."]}, "run_times": {"this_property": ["Our DFT code, r²SCAN single point with density of states (22 atoms, 75 k-points, 405-point k-mesh for the density of states, spin-polarised): 2.0 min on 16 vCPUs (AMD EPYC)."]}}